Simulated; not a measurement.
{"property": "core-level binding energies and their shifts (XPS)", "surface": "Ru(0001), with a quarter layer of O in hcp hollows (2×2)", "species": "WOCl4 (tetrachlorooxotungsten), after a reaction on the surface. It is split into Cl3OW (bonded to the surface's O and Ru) and Cl (bonded to the surface's Ru). Within the adsorbate 1 W–Cl bond opened.", "structure_from": "r²SCAN+rVV10 in our DFT code relaxed it, after a search with a learned potential. That search was for the whole adsorbate and met this product on the way, so other products may lie lower, and the barrier to it wasn't calculated. In that functional it lies at -3.60 eV from the clean slab and the free adsorbate.", "series": ["Core levels of the products of the adsorption of compounds of W on Ru(0001), with a quarter layer of O in hcp hollows (2×2), changing the ligands", "Core levels of the products of the adsorption of WOCl4 on the metals, nitrides and oxides that meet in selective deposition, changing the surface", "Core levels of the products of the adsorption of WOCl4 on Ru(0001), changing how the surface is ended"], "slab": "The slab was cut from the bulk crystal, with 4 atomic layers. The lowest 2 are held at the bulk's places. Here its cell has 64 Ru, 5 O, W and 4 Cl in all, on 1.01 nm², which makes 0.99 of the added species per nm².", "definition": "A binding energy is the energy that takes one electron out of that atom's core shell, with the other electrons relaxed and the nuclei held, as in the main line of an X-ray photoelectron spectrum (XPS). It counts from the Fermi level. For a shift from a gas, the clean face's work function is added. A shift is this line less the other, so that a positive one is a higher binding energy. Its initial-state part is the change in the depth of the shell's Kohn–Sham level without a hole, and its final-state part is the rest, which is negative where the hole is better screened. Satellites, multiplets and vibrations are left out.", "method": "Plane-wave PAW DFT in VASP 6.6.1, in r²SCAN, RPBE and PBEsol, all on that one structure, with a cutoff of 450 eV, real-space projectors, Gaussian smearing of 0.15 eV, a shifted 3×3 mesh, and the Coulomb kernel cut off across the vacuum. The PAW files are Ru, O, W_sv_GW and Cl_GW. Each energy is the difference of two self-consistent total energies, with and without the hole (ΔSCF). The hole is spherical and has no spin, and the rest of the core is frozen. The runs have no spin. The electron goes to the Fermi level. Our own classical correction, for a charge and its mirror image with the calculated dipole, takes out the repulsion of the hole's periodic images. Charges are Bader's, from critic2, and count the hole's own. They're only a rough guide to a shift, since a hole makes its atom's basin swell, and the border between two atoms of one element moves easily. So a species' gain of Bader electrons overstates what the hole draws from the slab, most of all where its atom is bonded to the surface. A bond here is a distance within about 0.4 Å of the sum of two covalent radii.", "scale": "The calculation gives only differences, so each functional is made to match one measured line of each element, which no shift depends on: W 4f7/2 at 31.4 eV from the Fermi level in tungsten (as given by the X-Ray Data Booklet); Cl 2p3/2 at 207.39 eV in HCl gas (as given by Beach, 1985); O 1s at 539.9 eV in H2O gas (as given by Ozaki et al., 2016); Ru 3d5/2 at 280 eV from the Fermi level in ruthenium (as given by the X-Ray Data Booklet).", "known_errors": "Our lab check was on faces of metals, clean and with atoms or small molecules. r²SCAN missed 19 measured shifts of the substrate's own top atoms by 0.07 eV on average, or 20% of their mean size (RPBE by 0.06 eV and PBEsol by 0.06 eV), and by 0.1 at most, and had the right sign in 15 of the 15 of 0.2 eV or more. It missed 34 binding energies by 0.20 eV on average, or 0.05% (RPBE by 0.26 eV and PBEsol by 0.27 eV), and by 0.7 at most. In a change of those from one species or surface to another it missed by 0.29 eV, or 23% of the changes' mean size. That met our own marks. It had no case like this one, with such a species on this sort of substrate, so these values' errors may be larger. A transition metal's own line in a compound is less sure: r²SCAN missed 6 measured shifts of Ti, Cr, Fe and Co between gases by 0.45 eV on average, or 18% (HSE06 by 0.30 eV). The scale of W is set in a metallic crystal, and carries over to other materials less well. On such scales r²SCAN's binding energies of gases were off from measurements by -0.1 to +0.1 eV for Sn, -1.2 to -0.3 eV for Ti, -1.1 to -0.3 eV for Cr, +0.3 to +0.4 eV for Fe and +0.2 to +0.9 eV for Co (at most 0.3%), and no other element was tested. A distance between such a line and another element's has that error too, and shifts between like compounds should be surer. On the molecules by which we chose the PAW files, r²SCAN's shifts differed on average from those of all-electron PySCF, whose whole core relaxes, by 0.07 eV for W (1%; 4 molecules; 0.03 eV in the final-state part alone), 0.09 eV for Cl (3%; 7 molecules; 0.03 eV in the final-state part alone), 0.03 eV for O (2%; 8 molecules; 0.05 eV in the final-state part alone) and 0.34 eV for Ru (5%; 3 molecules; 0.07 eV in the final-state part alone). In tests on Al, Cu or Ru, a line moved by 0.02 eV on average and 0.07 at most with the holes twice as far apart, at the same coverage (6 holes, in PBEsol); by 0.01 eV on average and 0.02 at most with a finer k-mesh (6 holes, in PBEsol); by 0.04 eV on average and 0.14 at most with a cutoff of 600 eV and exact projectors (6 holes, in r²SCAN). At the top of a tall species the holes' distance moved one by 0.11 eV. No thicker slab of a metal was tested. No shift of a surface species from a free molecule was checked against measurements, and such a one also has the error of the face's vacuum level. The lines are for this coverage, and include the field of the species in the other cells. In three PBEsol tests outside metals, a quarter of the coverage moved a line by 0.14 to 0.37 eV, or 14 to 27% of the species' change to the vacuum level. A line also depends on its structure: bonds 0.02 Å shorter moved one molecule's Hf 4f by 0.22 eV.", "substrate": {"about": "Its own lines are of a hole in a supercell of 96 atoms of the bulk crystal, at the slab's calculated lattice. The scales' crystals have lattices of their own, so even a pure metal's line can differ a little from the one that sets its scale.", "binding_energy_eV": {"Ru 3d5/2": {"r²SCAN": 279.99, "RPBE": 280.0, "PBEsol": 279.99}}, "clean_face's_work_function_eV": {"r²SCAN": 5.21, "RPBE": 5.02, "PBEsol": 5.3}, "work_function_with_the_species_in_r²SCAN_eV": 5.72}, "lines": [{"line": "W 4f7/2", "atom": "W1", "which_is": "W in Cl3OW, bonded to O and 3 Cl, and to O and Ru of the surface", "atoms_like_it_with_itself": 1, "bond_lengths_ang": {"O": [1.69], "Cl": [2.3, 2.43, 2.46], "surface O": [2.27], "surface Ru": [2.49]}, "height_over_the_clean_face's_outermost_heavy_atom_ang": 1.3, "binding_energy_eV": {"r²SCAN": 32.77, "RPBE": 32.7, "PBEsol": 32.68}, "shifts": [{"from": "free WOCl4's W bonded to O and 4 Cl", "eV": {"r²SCAN": -4.91, "RPBE": -4.69, "PBEsol": -4.43}, "initial-state_part_in_r²SCAN_eV": -1.57, "final-state_part_in_r²SCAN_eV": -3.34}], "in_r²SCAN": {"bader_charge_without_and_with_the_hole_e": [2.19, 1.78], "species'_gain_of_bader_electrons_with_the_hole": 1.13, "correction_for_the_hole's_images_already_included_eV": 0.0}}, {"line": "Cl 2p3/2", "atom": "Cl2", "which_is": "Cl, bonded to 3 Ru of the surface", "atoms_like_it_with_itself": 1, "bond_lengths_ang": {"surface Ru": [2.46, 2.49, 2.51]}, "height_over_the_clean_face's_outermost_heavy_atom_ang": 0.8, "binding_energy_eV": {"r²SCAN": 198.41, "RPBE": 198.51, "PBEsol": 198.58}, "shifts": [{"from": "free WOCl4's Cl bonded to W", "eV": {"r²SCAN": -2.38, "RPBE": -2.37, "PBEsol": -2.13}, "initial-state_part_in_r²SCAN_eV": 0.44, "final-state_part_in_r²SCAN_eV": -2.82}], "in_r²SCAN": {"bader_charge_without_and_with_the_hole_e": [-0.4, 0.01], "species'_gain_of_bader_electrons_with_the_hole": 0.66, "correction_for_the_hole's_images_already_included_eV": 0.0}}, {"line": "O 1s", "atom": "O3", "which_is": "O in Cl3OW, bonded to W", "atoms_like_it_with_itself": 1, "bond_lengths_ang": {"W": [1.69]}, "height_over_the_clean_face's_outermost_heavy_atom_ang": 1.7, "binding_energy_eV": {"r²SCAN": 530.07, "RPBE": 530.11, "PBEsol": 530.24}, "shifts": [{"from": "free WOCl4's O bonded to W", "eV": {"r²SCAN": -3.57, "RPBE": -3.53, "PBEsol": -3.33}, "initial-state_part_in_r²SCAN_eV": -0.98, "final-state_part_in_r²SCAN_eV": -2.59}], "in_r²SCAN": {"bader_charge_without_and_with_the_hole_e": [-0.81, -0.58], "species'_gain_of_bader_electrons_with_the_hole": 0.85, "correction_for_the_hole's_images_already_included_eV": -0.01}}, {"line": "Cl 2p3/2", "atom": "Cl4", "which_is": "Cl in Cl3OW, bonded to W, and to Ru of the surface", "atoms_like_it_with_itself": 2, "bond_lengths_ang": {"W": [2.46], "surface Ru": [2.45]}, "height_over_the_clean_face's_outermost_heavy_atom_ang": 1.2, "binding_energy_eV": {"r²SCAN": 198.52, "RPBE": 198.61, "PBEsol": 198.65}, "shifts": [{"from": "free WOCl4's Cl bonded to W", "eV": {"r²SCAN": -2.27, "RPBE": -2.27, "PBEsol": -2.06}, "initial-state_part_in_r²SCAN_eV": 0.1, "final-state_part_in_r²SCAN_eV": -2.37}], "in_r²SCAN": {"bader_charge_without_and_with_the_hole_e": [-0.5, 0.01], "species'_gain_of_bader_electrons_with_the_hole": 0.67, "range_of_the_like_atoms'_initial-state_shifts_from_this_one_eV": [0.0, 0.06], "correction_for_the_hole's_images_already_included_eV": -0.01}}, {"line": "Cl 2p3/2", "atom": "Cl5", "which_is": "Cl in Cl3OW, bonded to W", "atoms_like_it_with_itself": 1, "bond_lengths_ang": {"W": [2.3]}, "height_over_the_clean_face's_outermost_heavy_atom_ang": 3.2, "binding_energy_eV": {"r²SCAN": 197.83, "RPBE": 197.97, "PBEsol": 197.99}, "shifts": [{"from": "free WOCl4's Cl bonded to W", "eV": {"r²SCAN": -2.96, "RPBE": -2.91, "PBEsol": -2.73}, "initial-state_part_in_r²SCAN_eV": -0.8, "final-state_part_in_r²SCAN_eV": -2.16}], "in_r²SCAN": {"bader_charge_without_and_with_the_hole_e": [-0.49, 0.04], "species'_gain_of_bader_electrons_with_the_hole": 0.87, "correction_for_the_hole's_images_already_included_eV": -0.09}}, {"line": "Ru 3d5/2", "atom": "Ru6", "which_is": "surface Ru bonded to O and 9 Ru, and to Cl of the species", "atoms_like_it_with_itself": 2, "bond_lengths_ang": {"O": [2.08], "Ru": "2.57 to 2.87", "species Cl": [2.51]}, "height_over_the_clean_face's_outermost_heavy_atom_ang": -1.1, "binding_energy_eV": {"r²SCAN": 280.1, "RPBE": 280.09, "PBEsol": 280.1}, "shifts": [{"from": "the substrate's own line", "eV": {"r²SCAN": 0.1, "RPBE": 0.09, "PBEsol": 0.11}, "initial-state_part_in_r²SCAN_eV": 0.19, "final-state_part_in_r²SCAN_eV": -0.09}], "in_r²SCAN": {"bader_charge_without_and_with_the_hole_e": [0.31, -0.01], "range_of_the_like_atoms'_initial-state_shifts_from_this_one_eV": [0.0, 0.05], "correction_for_the_hole's_images_already_included_eV": 0.0}}, {"line": "O 1s", "atom": "O7", "which_is": "surface O bonded to 3 Ru, and to W of the species", "atoms_like_it_with_itself": 1, "bond_lengths_ang": {"Ru": [2.01, 2.02, 2.08], "species W": [2.27]}, "height_over_the_clean_face's_outermost_heavy_atom_ang": 0.0, "binding_energy_eV": {"r²SCAN": 530.42, "RPBE": 530.5, "PBEsol": 530.76}, "in_r²SCAN": {"bader_charge_without_and_with_the_hole_e": [-0.97, -0.7], "correction_for_the_hole's_images_already_included_eV": 0.0}}, {"line": "Ru 3d5/2", "atom": "Ru8", "which_is": "surface Ru bonded to 9 Ru, and to Cl of the species", "atoms_like_it_with_itself": 3, "bond_lengths_ang": {"Ru": "2.58 to 2.72", "species Cl": [2.47]}, "height_over_the_clean_face's_outermost_heavy_atom_ang": -1.2, "binding_energy_eV": {"r²SCAN": 279.65, "RPBE": 279.69, "PBEsol": 279.71}, "shifts": [{"from": "the substrate's own line", "eV": {"r²SCAN": -0.34, "RPBE": -0.31, "PBEsol": -0.28}, "initial-state_part_in_r²SCAN_eV": -0.32, "final-state_part_in_r²SCAN_eV": -0.02}], "in_r²SCAN": {"bader_charge_without_and_with_the_hole_e": [0.12, -0.18], "correction_for_the_hole's_images_already_included_eV": 0.0}}, {"line": "Ru 3d5/2", "atom": "Ru9", "which_is": "surface Ru bonded to O and 9 Ru, and to W of the species", "atoms_like_it_with_itself": 1, "bond_lengths_ang": {"O": [2.01], "Ru": "2.55 to 2.88", "species W": [2.49]}, "height_over_the_clean_face's_outermost_heavy_atom_ang": -1.2, "binding_energy_eV": {"r²SCAN": 280.11, "RPBE": 280.09, "PBEsol": 280.07}, "shifts": [{"from": "the substrate's own line", "eV": {"r²SCAN": 0.11, "RPBE": 0.09, "PBEsol": 0.08}, "initial-state_part_in_r²SCAN_eV": 0.04, "final-state_part_in_r²SCAN_eV": 0.07}], "in_r²SCAN": {"bader_charge_without_and_with_the_hole_e": [0.03, -0.28], "correction_for_the_hole's_images_already_included_eV": 0.0}}], "agreement_of_the_functionals": {"shifts_whose_sign_they_agree_on": 6, "shifts_whose_sign_they_disagree_on": 0, "other_shifts_within_0.1_eV_of_zero_in_one_or_more": 2, "their_mean_span": "0.19 eV, or 9% of the shifts' mean size"}, "clean_face's_top_atoms'_binding_energies_in_r²SCAN_eV": ["O bonded to 3 Ru, 0.0 Å deep: 530.12", "Ru bonded to O and 9 Ru, 1.1 Å deep: 280.10", "Ru bonded to 9 Ru, 1.2 Å deep: 279.49", "Ru bonded to 12 Ru, 3.2 Å deep: 280.20"], "structure": {"about": "In Å, with z along the outward normal. The atoms with lines are numbered, and the rest of the species and the slab's nearest atoms follow.", "cell_ang": [[10.788, 0.0, 0.0], [-5.394, 9.343, 0.0], [0.0, 0.0, 21.0]], "atoms": ["W1 0.00 0.00 0.00", "Cl2 3.11 3.28 -0.50", "O3 -1.43 -0.80 0.42", "Cl4 -0.92 2.28 -0.07", "Cl5 1.14 0.71 1.87", "Ru6 1.64 2.64 -2.42", "O7 1.64 0.91 -1.27", "Ru8 1.63 -2.10 -2.52", "Ru9 0.20 0.18 -2.47", "Cl 1.49 -1.91 -0.06", "Ru 3.08 0.16 -2.48", "Ru -1.05 2.54 -2.51", "Ru 4.32 2.56 -2.51", "Ru 2.91 4.87 -2.41", "Ru -1.08 -2.02 -2.49", "Ru 0.35 4.86 -2.48", "Ru 3.01 -1.33 -4.55", "Ru -1.06 0.98 -4.58", "Ru 1.64 -3.69 -4.54", "Ru 0.27 -1.31 -4.58", "Ru -2.38 0.17 -2.48", "Ru 0.31 3.33 -4.55", "Ru 2.96 3.36 -4.56", "Ru 0.39 -4.49 -2.47", "Ru 1.65 1.01 -4.60", "Ru 4.34 -2.02 -2.46", "Ru 2.92 -4.49 -2.46", "O -0.99 -3.61 -1.36", "O -1.06 5.68 -1.33", "O -3.78 1.01 -1.33"]}, "run_times": ["the ground state of a slab in VASP, in PBEsol and then RPBE and then r²SCAN (74 atoms): 2,388 s on 16 vCPUs (AMD EPYC).", "a core hole of a slab in VASP, in PBEsol and then RPBE and then r²SCAN, 9 runs (74 atoms): 1,305 to 2,303 s each on 16 vCPUs (AMD EPYC, Intel Xeon)."]}